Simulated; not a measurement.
{"fragment": "Al(acac)", "formula": "AlC5H7O2", "abbreviations": {"acac": "acetylacetonate, C5H7O2"}, "face": "θ-CuAl₂(001)", "about": "Part of a network of reactions for the thermal atomic layer deposition of CuAl2 on itself. The slab was cut from the crystal at rev-vdW-DF2's lattice (a = 6.044, c = 4.870 Å), and is 7.1 Å thick, with its lowest 55% of atoms held and Al outermost. In rev-vdW-DF2 it had the lowest surface energy of 29 endings of 9 low-index faces that aren't polar, each in its smallest cell, at chemical potentials midway between those of the film's equilibria with its two neighbouring solids. In rev-vdW-DF2's tests of this slab with Cl, CO and an adatom, a finer k-mesh than the energies' moved an energy of adsorption by up to 0.07 eV (5.8%), a wider cell (where the site was the same) by 0.02 eV (1.8%), and more held layers by 0.10 eV (8.0%), where the percentages are of those energies' mean size. The film is taken to be this form of the crystal, though it may grow in another, or be amorphous.", "method": "Plane-wave PAW DFT. rev-vdW-DF2 made the structures and vibrations, from starts that learned potentials proposed, and r²SCAN+rVV10, optB88-vdW and RPBE are single points on those structures. optB88-vdW is close kin to rev-vdW-DF2, so their agreement shows little, and RPBE has no dispersion, so it binds large fragments too weakly. A star marks what is adsorbed. Each fragment is alone in its cell on a clean face, where a film that grows is crowded and rough. Energies are electronic, with no zero-point energy unless they say so. The slab is Al64Cu24, with its lowest 48 atoms held, in a cell of 1.46 nm² by 25 Å, with a dipole correction. Its k-mesh is 3×3 for structures and 3×3 for energies, which are extrapolated from a Gaussian smearing of 0.2 eV. Each energy had a search for lower electronic states. rev-vdW-DF2's also tested for a magnet, and the other methods have spin only where it found one. Free molecules and solids were relaxed in rev-vdW-DF2 too, in cells and meshes of their own, and each method has one cutoff for them and the slab. Atoms count as bonded within 1.22 times the sum of their covalent radii plus 0.1 Å, and hollows of different stacking aren't told apart. Wavenumbers are with the slab held still, so by the reduced mass the stretch of a bond to one of its atoms is too low, by up to about half where that atom is much the lighter.", "search": "The learned potential PET-MAD relaxed 112 starts, which were made by docking it at random sites. It then tried 96 changes to the lowest. Another learned potential relaxed 144 more starts. DFT relaxed 5 of the proposed structures.", "known_errors": ["Against 9 binding energies of H, O and small molecules on Ru, Rh and Ir, derived from measurements, the mean absolute error was 0.33 eV (29% of the mean size) in rev-vdW-DF2, 0.49 (43%) in r²SCAN+rVV10, 0.33 (29%) in optB88-vdW and 0.29 (25%) in RPBE. In rev-vdW-DF2, all of them were too strong. RPBE's error is mostly that of NH₃ and two alkanes, which it binds too weakly or not at all. In rev-vdW-DF2, 7 differences between them of over 0.2 eV (0.61 on average) were 25% off, and 100% had the right sign. So rev-vdW-DF2 missed our pass mark (0.2 eV and 25%, with differences under 50% off and 85% right in sign). Trends between faces are barely tested. No measured case had a halogen, a precursor or a large ligand, or was on Mo or a compound.", "In all 26 whole reactions that were checked against tabulated enthalpies (of metal halides, carbonyls and RuO₄), all four methods put the way from the gaseous precursor to the film too far uphill, by a mean 1.6 to 1.9 eV a molecule (47% to 57% of the mean size). Their spread doesn't show this error, and how it's shared among the steps is unknown.", "A random 75 early fragments were searched again, about three times as hard and from another seed. In rev-vdW-DF2 that found a state over 0.1 eV lower (3% of a mean formation energy) in 6 of them, by at most 0.8 eV. The larger ones among them had had about 50 to 65 starts on PET-MAD, where later ones have 112."], "formation_energy_eV": {"reaction": "Al(solid) + 5 CH4(g) + 2 H2O(g) → Al(acac)* + 8.5 H2(g)", "rev-vdW-DF2": 3.0, "r²SCAN+rVV10": 3.68, "optB88-vdW": 2.53, "RPBE": 5.29, "range": "2.76 eV, 76% of their mean size (1.15 eV without RPBE)", "signs": "agree"}, "in_rev-vdW-DF2": {"bonded": "Al to 3 Al; C to 1 Al; O to 1 Al (×2)", "bonds_to_the_slab_Å": {"Al1–Al(s)": [2.65, 3.05, 3.06], "C6–Al(s)": [2.11], "O7–Al(s)": [1.86], "O15–Al(s)": [1.87]}, "own_bonds_Å": {"C2–C6": 1.52, "Al1–O7": 1.87, "C6–O7": 1.51, "C6–C8": 1.48, "C8–C10": 1.34, "C10–C11": 1.49, "Al1–O15": 1.9, "C10–O15": 1.42}, "bader_charge_e": -1.74, "bader_charges_e": {"Al1": 0.9, "C2": 0.02, "C6": -0.16, "O7": -1.46, "C8": -0.04, "C10": 0.36, "C11": 0.04, "O15": -1.48}, "work_function_eV": {"clean": 4.06, "with_it": 3.63}, "largest_move_of_a_slab_atom_Å": 0.81, "poses_and_their_eV_above_it_on_the_structures_mesh": [["Al to 3 Al; C to 1 Al; O to 1 Al (×2)", 0.0], ["Al to 3 Al and 1 Cu; C to 1 Al (×2); O to 1 Al", 0.05], ["Al to 4 Al and 1 Cu; C to 1 Al; O to 1 Al (×2)", 0.08], ["Al to 3 Al and 1 Cu; C to 1 Al (×2); O to 1 Al", 0.09]], "structure_Å": "Al1 0.00 0.00 2.23; C2 3.75 -1.27 2.88; H3 3.51 -0.70 3.80; H4 4.33 -2.17 3.16; H5 4.40 -0.64 2.25; C6 2.49 -1.67 2.14; O7 1.77 -0.38 1.79; C8 1.64 -2.54 2.99; H9 2.18 -3.19 3.68; C10 0.30 -2.66 2.97; C11 -0.55 -3.56 3.80; H12 -1.25 -2.98 4.42; H13 0.07 -4.18 4.45; H14 -1.16 -4.22 3.16; O15 -0.45 -1.84 2.09; Al(s) -1.15 1.22 0.18; Al(s) -0.58 -2.27 0.28; Al(s) 2.21 0.39 0.15; Al(s) 2.86 -2.69 0.33"}, "notes_on_the_results": {"doubts": ["It moves an atom of the slab by 0.81 Å, so it doesn't simply lie on the face as that was cut."]}, "run_times": ["a search for a fragment's poses with the learned potential PET-MAD (103 atoms): 933 s on 16 vCPUs (AMD EPYC).", "relaxations with a learned potential, and not DFT (103 atoms): 24 s on one shared H100.", "rev-vdW-DF2 relaxation of a slab, 6 runs (88 to 103 atoms): 45 to 231 s each on 16 vCPUs (AMD EPYC).", "rev-vdW-DF2 single point on a slab, with a search for lower electronic states, 4 runs (88 to 103 atoms): 29 to 243 s each on 16 vCPUs (AMD EPYC).", "r²SCAN+rVV10 single point on a slab, with a search for lower electronic states, 2 runs (88 to 103 atoms): 112 to 128 s each on 16 vCPUs (AMD EPYC).", "optB88-vdW single point on a slab, with a search for lower electronic states, 2 runs (88 to 103 atoms): 32 to 47 s each on 16 vCPUs (AMD EPYC).", "RPBE single point on a slab, with a search for lower electronic states, 2 runs (88 to 103 atoms): 34 to 35 s each on 16 vCPUs (AMD EPYC).", "rev-vdW-DF2 force constants of an adsorbate by finite differences in the DFT code, 3 runs (103 atoms): 619 to 796 s each on 16 vCPUs (AMD EPYC)."]}